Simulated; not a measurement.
{"material": "amorphous Dy₀.₈Zn₀.₂O₁.₄ on InP", "family": "amorphous insulators on silicon, germanium and other cubic channels", "design": {"channel": "InP", "host": "Dy", "guest": "Zn", "share": 0.2, "nitrogen": 0}, "what": "one cell of amorphous Dy₀.₈Zn₀.₂O₁.₄", "formula": "Dy36Zn9O63", "method": "Quenched from the melt with the learned potential PET-MAD, which also gave the vibrations, and relaxed with its cell in r²SCAN (our DFT code). The gap with vibrations is from one snapshot, so its difference from the gap at rest is noisy. A gap is at Γ. It passes over one filled level for every 20 anions, and up to as many empty ones that are spread over fewer than ten atoms. The optical permittivity is from r²SCAN in VASP.", "check_against_measurements": {"summary": "This method failed its check, against internal photoemission from one group on 12 channels and photoemission from seven groups on silicon. Between channels, a change in the insulator's conduction edge over the channel's valence edge was 0.68 eV off (root mean square), where 0.5 was allowed and predicting no change gives 0.70. A change of insulator was 0.69 eV off for electrons, against 0.64, and 0.87 for holes, against 0.92. Without silica, both were about twice as far off as predicting no change. Against internal photoemission, the conduction edges of insulators other than silica lay 0.5 eV too low on silicon, on average, and 0.5 eV too high on germanium. Barriers for holes were 0.7 eV too high on average, and Al₂O₃'s and HfO₂'s on silicon 0.9 to 2.3 eV too high. Nine of the alloy channels weren't compared, SiGe among them. The channel's gap, which the barrier for electrons subtracts, is unchecked, as are the density, the permittivity and the bonds.", "properties": {}}, "known_limit": "Where our DFT code holds a lanthanide's 4f shell in the core, it uses pslibrary's PAW files with an added f projector. That projector was set by agreement with VASP, so a repeat in VASP isn't wholly independent.", "caveats": ["The learned potential treated Dy as Y. DFT has Dy with its 4f shell in the core, so the edges leave out any 4f levels.", "By our own rule, a cell is partly crystallised if its cations' strongest Bragg peak is over half a perfect crystal's. Glassy ones have 0.15 to 0.4 of it, and some lie between.", "The hybrid's gaps of these glasses can miss those of real films by about 2 eV either way. Silica's is 9.9 eV against a measured 8.9 (Afanas'ev and Stesmans, 2000)."], "quench_ps": 13.8, "partly_crystallised": false, "density_g_cm3": 8.194, "optical_permittivity_zz": 4.006, "gap_ev": {"r2scan": 3.469, "hse06": 4.503, "dielectric_dependent_pbe0": 5.23, "dielectric_dependent_pbe0_with_vibrations": 5.098}, "cations": {"Dy": {"anions_around": 6.417, "median_bond_angstrom": 2.291}, "Zn": {"anions_around": 4.0, "median_bond_angstrom": 1.989}}, "largest_force_left_ev_angstrom": 0.049, "structure_from_learned_potential": {"lattice_angstrom": [[11.555, 0.0, 0.0], [0.0, 11.555, 0.0], [0.0, 0.0, 11.555]], "sites_fractional": [["Dy", 0.8347, 0.4598, 0.0009], ["O", 0.3226, 0.8037, 0.3948], ["O", 0.1728, 0.4478, 0.6772], ["Dy", 0.9117, 0.9664, 0.3573], ["Dy", 0.1215, 0.6111, 0.0496], ["Dy", 0.8181, 0.7013, 0.7726], ["O", 0.0272, 0.6285, 0.2141], ["Dy", 0.4468, 0.6818, 0.2838], ["Dy", 0.1545, 0.7618, 0.2951], ["O", 0.3076, 0.4422, 0.8851], ["Dy", 0.9544, 0.2378, 0.4627], ["O", 0.5256, 0.6067, 0.8648], ["Zn", 0.3189, 0.4956, 0.1947], ["Dy", 0.1065, 0.2848, 0.2064], ["Dy", 0.5289, 0.74, 0.7142], ["Dy", 0.4796, 0.4282, 0.4729], ["Dy", 0.9778, 0.7043, 0.5494], ["Zn", 0.6297, 0.2131, 0.0251], ["Dy", 0.6401, 0.4496, 0.2339], ["O", 0.1561, 0.9509, 0.7071], ["O", 0.3403, 0.5093, 0.3615], ["O", 0.8229, 0.8245, 0.5707], ["O", 0.9088, 0.5677, 0.6702], ["Dy", 0.345, 0.9702, 0.7652], ["O", 0.6693, 0.3836, 0.0547], ["O", 0.0026, 0.8659, 0.2297], ["Dy", 0.993, 0.413, 0.7451], ["O", 0.9221, 0.8657, 0.7847], ["O", 0.5352, 0.3471, 0.8029], ["O", 0.025, 0.5001, 0.9262], ["O", 0.2333, 0.7003, 0.9245], ["O", 0.9351, 0.3387, 0.1472], ["O", 0.0744, 0.3777, 0.3759], ["O", 0.551, 0.0573, 0.0895], ["Dy", 0.6896, 0.2431, 0.7279], ["O", 0.6289, 0.1239, 0.5827], ["O", 0.7822, 0.091, 0.2681], ["O", 0.8561, 0.6071, 0.4332], ["O", 0.0142, 0.024, 0.9694], ["Dy", 0.6963, 0.7364, 0.4488], ["O", 0.3055, 0.1571, 0.7885], ["Zn", 0.0655, 0.9191, 0.0863], ["O", 0.7477, 0.8663, 0.0549], ["Zn", 0.8485, 0.1954, 0.1626], ["Dy", 0.4883, 0.4361, 0.975], ["Zn", 0.1884, 0.0475, 0.2503], ["O", 0.7932, 0.5588, 0.1787], ["Zn", 0.1607, 0.3905, 0.947], ["O", 0.7945, 0.1558, 0.0079], ["Dy", 0.6432, 0.9331, 0.2103], ["O", 0.2443, 0.945, 0.925], ["O", 0.2313, 0.1678, 0.1223], ["Dy", 0.7091, 0.9699, 0.6518], ["O", 0.7951, 0.3564, 0.374], ["O", 0.6255, 0.3688, 0.5836], ["Dy", 0.456, 0.9417, 0.437], ["O", 0.8581, 0.1004, 0.759], ["O", 0.2201, 0.9075, 0.1676], ["O", 0.5074, 0.7869, 0.1226], ["O", 0.5897, 0.57, 0.3854], ["O", 0.411, 0.5204, 0.6434], ["O", 0.0117, 0.7674, 0.0107], ["Dy", 0.3363, 0.8192, 0.0386], ["O", 0.3139, 0.0952, 0.35], ["O", 0.4677, 0.2691, 0.0541], ["O", 0.5397, 0.3058, 0.3248], ["O", 0.3465, 0.7726, 0.6985], ["O", 0.8547, 0.0779, 0.5054], ["Dy", 0.3482, 0.3329, 0.7324], ["Dy", 0.2543, 0.1438, 0.521], ["Dy", 0.2003, 0.4724, 0.486], ["Dy", 0.8258, 0.9793, 0.9152], ["O", 0.5531, 0.0615, 0.328], ["O", 0.886, 0.3345, 0.6072], ["Dy", 0.8731, 0.7417, 0.1484], ["Dy", 0.9253, 0.4923, 0.297], ["O", 0.6689, 0.6168, 0.6486], ["Dy", 0.2219, 0.8219, 0.5644], ["O", 0.3307, 0.3139, 0.537], ["Dy", 0.2681, 0.6034, 0.763], ["O", 0.4689, 0.8667, 0.8895], ["O", 0.5759, 0.8598, 0.5731], ["O", 0.5608, 0.8166, 0.3433], ["Dy", 0.4365, 0.1694, 0.2095], ["Zn", 0.5495, 0.0023, 0.9366], ["O", 0.275, 0.6723, 0.1702], ["Dy", 0.618, 0.7391, 0.9749], ["O", 0.7812, 0.635, 0.9455], ["O", 0.1915, 0.4304, 0.1138], ["Zn", 0.9075, 0.211, 0.8871], ["O", 0.6428, 0.074, 0.8268], ["O", 0.4814, 0.5257, 0.1511], ["O", 0.0516, 0.8833, 0.4836], ["O", 0.3405, 0.9885, 0.576], ["Dy", 0.7771, 0.4753, 0.5489], ["O", 0.8237, 0.3541, 0.8397], ["O", 0.1173, 0.7095, 0.6939], ["O", 0.0807, 0.1632, 0.5749], ["Dy", 0.0997, 0.8303, 0.8463], ["Dy", 0.6731, 0.1856, 0.411], ["Dy", 0.9881, 0.0092, 0.6421], ["O", 0.1351, 0.6487, 0.4573], ["O", 0.7855, 0.8305, 0.3032], ["O", 0.6813, 0.8276, 0.8049], ["Zn", 0.5657, 0.4945, 0.7214], ["O", 0.0702, 0.2652, 0.88], ["O", 0.0426, 0.1259, 0.3048], ["Dy", 0.1824, 0.1217, 0.9422]]}, "structure_after_r2scan": {"lattice_angstrom": [[11.371, -0.628, -0.298], [-0.628, 11.369, -0.08], [-0.298, -0.08, 11.718]], "sites_fractional": [["Dy", 0.817, 0.434, 0.0134], ["O", 0.3418, 0.7985, 0.4095], ["O", 0.0949, 0.4074, 0.6254], ["Dy", 0.9281, 0.9783, 0.3758], ["Dy", 0.115, 0.6212, 0.0567], ["Dy", 0.8148, 0.6667, 0.7968], ["O", 0.0322, 0.6507, 0.2179], ["Dy", 0.4505, 0.6877, 0.2951], ["Dy", 0.1734, 0.7819, 0.3], ["O", 0.2767, 0.4346, 0.8687], ["Dy", 0.9855, 0.2646, 0.5083], ["O", 0.4921, 0.608, 0.8496], ["Zn", 0.3131, 0.5023, 0.1866], ["Dy", 0.0873, 0.2899, 0.2227], ["Dy", 0.5553, 0.766, 0.7253], ["Dy", 0.4487, 0.4, 0.4569], ["Dy", 0.9818, 0.7167, 0.5774], ["Zn", 0.5658, 0.2097, 0.0125], ["Dy", 0.6304, 0.4562, 0.2377], ["O", 0.1805, 0.9448, 0.7088], ["O", 0.3297, 0.5092, 0.3555], ["O", 0.8589, 0.8723, 0.5449], ["O", 0.8965, 0.5639, 0.672], ["Dy", 0.3911, 0.0036, 0.7678], ["O", 0.6458, 0.353, 0.0717], ["O", 0.0283, 0.9053, 0.2324], ["Dy", 0.9613, 0.412, 0.7532], ["O", 0.9537, 0.8178, 0.7603], ["O", 0.5495, 0.3624, 0.8224], ["O", 0.0021, 0.5002, 0.9306], ["O", 0.2429, 0.7072, 0.9396], ["O", 0.9212, 0.3143, 0.1331], ["O", 0.059, 0.3991, 0.3785], ["O", 0.5525, 0.0555, 0.0742], ["Dy", 0.6555, 0.2593, 0.7199], ["O", 0.6175, 0.1244, 0.5426], ["O", 0.8003, 0.0879, 0.264], ["O", 0.8527, 0.6266, 0.4497], ["O", 0.0603, 0.0013, 0.944], ["Dy", 0.7054, 0.7531, 0.4533], ["O", 0.3165, 0.1704, 0.7899], ["Zn", 0.0928, 0.9158, 0.0796], ["O", 0.7591, 0.8547, 0.0617], ["Zn", 0.8263, 0.1643, 0.1259], ["Dy", 0.4542, 0.4224, 0.9624], ["Zn", 0.1731, 0.0465, 0.2514], ["O", 0.7991, 0.5547, 0.1827], ["Zn", 0.1325, 0.3904, 0.9551], ["O", 0.7978, 0.0907, 0.9798], ["Dy", 0.6548, 0.9341, 0.2074], ["O", 0.2919, 0.9652, 0.9245], ["O", 0.2043, 0.1735, 0.1439], ["Dy", 0.7328, 0.0095, 0.6268], ["O", 0.7737, 0.3855, 0.3734], ["O", 0.5844, 0.3836, 0.5915], ["Dy", 0.481, 0.9664, 0.4453], ["O", 0.8728, 0.0534, 0.7638], ["O", 0.2474, 0.9166, 0.1609], ["O", 0.5222, 0.7805, 0.1347], ["O", 0.588, 0.574, 0.3886], ["O", 0.3563, 0.5064, 0.6316], ["O", 0.0001, 0.7706, 0.0044], ["Dy", 0.3655, 0.84, 0.0423], ["O", 0.3244, 0.0697, 0.3461], ["O", 0.4023, 0.2438, 0.0306], ["O", 0.5202, 0.3032, 0.3147], ["O", 0.3716, 0.792, 0.7137], ["O", 0.8542, 0.1054, 0.4977], ["Dy", 0.2441, 0.3116, 0.702], ["Dy", 0.229, 0.1058, 0.4962], ["Dy", 0.1997, 0.5061, 0.4925], ["Dy", 0.8721, 0.9275, 0.916], ["O", 0.5621, 0.0674, 0.3043], ["O", 0.8333, 0.3264, 0.6148], ["Dy", 0.877, 0.7471, 0.1596], ["Dy", 0.9271, 0.5201, 0.3226], ["O", 0.6641, 0.6235, 0.6606], ["Dy", 0.247, 0.8222, 0.5744], ["O", 0.2947, 0.2945, 0.5183], ["Dy", 0.2982, 0.6147, 0.7833], ["O", 0.5117, 0.8618, 0.9036], ["O", 0.6023, 0.8644, 0.5741], ["O", 0.5749, 0.836, 0.3514], ["Dy", 0.4247, 0.155, 0.2098], ["Zn", 0.624, 0.007, 0.9293], ["O", 0.279, 0.6809, 0.1801], ["Dy", 0.6135, 0.7239, 0.9862], ["O", 0.752, 0.6002, 0.9547], ["O", 0.1678, 0.4369, 0.1138], ["Zn", 0.9046, 0.1855, 0.8746], ["O", 0.5966, 0.0753, 0.7778], ["O", 0.4749, 0.5211, 0.1362], ["O", 0.0942, 0.9196, 0.4865], ["O", 0.3594, 0.9997, 0.5782], ["Dy", 0.7507, 0.4825, 0.5446], ["O", 0.8098, 0.3213, 0.8506], ["O", 0.1463, 0.6905, 0.6942], ["O", 0.0987, 0.1683, 0.616], ["Dy", 0.1331, 0.8308, 0.8457], ["Dy", 0.6987, 0.1926, 0.391], ["Dy", 0.0102, 0.9942, 0.6547], ["O", 0.1167, 0.6667, 0.4564], ["O", 0.7981, 0.8321, 0.3023], ["O", 0.7182, 0.8171, 0.828], ["Zn", 0.5279, 0.4938, 0.7138], ["O", 0.0731, 0.2561, 0.8623], ["O", 0.0722, 0.1449, 0.3601], ["Dy", 0.2232, 0.1373, 0.9492]]}, "run_times": ["r²SCAN and HSE06 on the channel's crystal in our DFT code (8 atoms): 28 s on 16 vCPUs (AMD EPYC).", "melt, quench and vibrations of the glass with PET-MAD, 6 runs (108 atoms): 1,653 to 3,353 s each on 4 vCPUs (AMD EPYC).", "r²SCAN relaxation of the glass in our DFT code, 6 runs (108 atoms): 165 to 461 s each on 16 vCPUs (AMD EPYC, Intel Xeon).", "levels of the glass in our DFT code, once with HSE06 and twice with dielectric-dependent PBE0, 6 runs (108 atoms): 249 to 679 s each on 16 vCPUs (AMD EPYC, Intel Xeon).", "melt and quench of the insulator on the channel with PET-MAD, 10 runs (244 atoms): 631 to 1,243 s each on 16 vCPUs (AMD EPYC, Intel Xeon).", "r²SCAN relaxation of the stack in our DFT code, 10 runs (244 atoms): 230 to 444 s each on 16 vCPUs (AMD EPYC, Intel Xeon)."]}